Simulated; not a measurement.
{"property": "binding of a point defect to a dislocation", "host": "AlAs", "host_structure": "zinc-blende", "dislocation": "90° Shockley partial", "burgers_vector": "1/6⟨112⟩, 2.32 Å long", "line": "⟨110⟩", "glide_plane": "{111}", "core": "As core", "form": "glide set, with the double-period reconstruction", "defect": "interstitial Cu", "series": ["Interstitials at the 90° Shockley partial (As core; double period) in AlAs, by defect", "Interstitial Cu at the dislocations of AlAs, by dislocation"], "definition": "The defect's energy in the perfect crystal less that at its best place found at the core, each over the same cell without it, so that a positive value means attraction. The defect is defined by the atoms added and removed, and may take any shape. The main value has the Fermi level at the middle of each method's own gap, and on each side the charge that HSE06 makes stable there, among those found. The cores' own bands keep their filling.", "cell": "A periodic cell of 576 atoms, 16.1 Å long along the line, has two straight dislocations of opposite sign, joined by a ribbon of intrinsic stacking fault. Each lies 20 Å from the nearest other, and the cell was strained to cancel its mean stress, except along the line. The two cores are chemically unlike, and can carry opposite charges, which shifts each one's electrostatic potential. One dislocation takes the defect.", "method": "Plane-wave PAW DFT in our DFT code, at 0 K, with no vibrations or spin–orbit coupling. Every run has a cutoff of 330 eV (the middle of its fade, and below the program's default for many elements), with our DFT code's larger frozen core for As, and Gaussian smearing of 0.01 eV. r²SCAN relaxed the structures, at its own lattice. The values in HSE06 and a dielectric-dependent r²SCAN hybrid (12.1% exact exchange, which is 1/ε∞ in r²SCAN) are single points on those. Each supercell's energy follows our DFT code's search for lower electronic states, magnetic ones included. The reference is a perfect supercell of 576 atoms with the same length along the line. Forces are under 0.02 eV/Å, at the k-point (¼, ¼, ¼). Charged cells have Kumagai and Oba's correction, with r²SCAN's static permittivity (a mean of 10.3), and the two cells are aligned by the potential at the atoms farthest from the cores. A charge counts only where our own test finds its carriers bound to the defect, and not spread through the cell or along a core. A carrier that only a hybrid's own relaxation would trap is missed.", "search": "At the core the learned potential PET-MAD made 96 relaxations, from unlike hollows and other places and from random leaps. At each charge of the main search another learned potential relaxed 76 starts. In 192 more in all, the interstitial had changed places with a near atom. DFT relaxed 45 structures: the lowest of those, and at other charges its own lowest and some with a bond opened, and some for their likeness to the crystal's best, and some from forms that were found for like defects or in other cells. The perfect crystal was searched likewise, with 17 in DFT.", "known_errors": "This kind of calculation missed its small check against measurements. In Si, r²SCAN binds neutral O 44% and neutral B 90% more strongly than measured, and neutral Au 53% more weakly, though measurements average over sites. A weaker check of sites, mostly against images of nitride alloys, passed with 9 of 10: in eight cases in GaN, AlN and diamond (four from one experiment) r²SCAN puts the solute on the observed side of the core, as its size alone would, and in GaN it picks the dislocation that gathers more Al, but not the one that gathers more Mg. Binding energies in other hosts, and the charge levels, are unchecked. In 15 repeats, a cell with 1.8 times the atoms changed r²SCAN's binding by 0.025 eV (3%) on average, and by up to 0.08 eV (20%) for a charged dopant in GaAs. In 5, a longer line changed it by 0.016 eV (1%) on average. In 29 random cases, two searches from different seeds, one twice as wide and neither with exchanges of atoms, gave main values within 0.05 eV in 25. For a vacancy and an interstitial in SiC they differed by 0.6 and 0.7 eV (19 and 66%). In 6 cases the energy at some charge differed by over 0.1 eV, so the other charges and the levels are less sure. On 67 bindings in 14 semiconductors, r²SCAN in VASP differed by 0.024 eV (2%) on average, and at most by 0.18 eV (43%), for Cu in InP. That leaves out five in which VASP ended in another spin state, and those in which it gave no value. In 58 tests of r²SCAN, PBEsol and RPBE on small cells, these settings gave forces within 0.5% of those at 600 eV with the default cores.", "doubts": ["A charged defect's binding here includes the electrostatic potential of a charged line, which depends on the distance to the other core, and in a real crystal on its screening.", "Some of these results are doubtful; see the notes after them."], "charge": {"at_the_core": -1, "in_the_perfect_crystal": 1}, "binding_energy_eV": {"r²SCAN": 1.08, "HSE06": 0.74, "dielectric-dependent r²SCAN hybrid": 1.0}, "agreement": "All find attraction. They span 0.34 eV, or 36% of their mean size.", "by_charge": {"+3": {"r²SCAN at the core": "changes the other dislocation's bonds, probably by passing carriers to it", "r²SCAN in the perfect crystal": "leaves holes in a band"}, "+1": {"r²SCAN at the core": "4 As + 6 Al at 2.46–3.06 Å, 0.0 μB", "r²SCAN in the perfect crystal": "4 As + 6 Al at 2.49–2.89 Å, 0.0 μB", "binding_eV": {"r²SCAN": -0.14, "HSE06": -0.14}}, "0": {"r²SCAN at the core": "3 As + 3 Al at 2.36–2.80 Å, 1.0 μB, and metastable, as freeing carriers to a band gains 0.27 eV", "r²SCAN in the perfect crystal": "4 Al + 3 As at 2.44–2.98 Å, 1.0 μB"}, "−1": {"r²SCAN at the core": "3 As + 2 Al at 2.34–2.67 Å, 0.0 μB", "r²SCAN in the perfect crystal": "4 Al + 3 As at 2.42–2.61 Å, 0.0 μB", "binding_eV": {"r²SCAN": 2.86, "HSE06": 2.94}}, "−2": {"r²SCAN at the core": "3 As + 2 Al at 2.35–2.63 Å, 1.0 μB", "r²SCAN in the perfect crystal": "not calculated"}, "−3": {"r²SCAN at the core": "3 As + 2 Al at 2.32–2.76 Å, 0.0 μB", "r²SCAN in the perfect crystal": "leaves electrons in a band"}}, "charge_levels": {"about": "Transitions between the charges that count, in eV above the perfect crystal's valence edge, so with no shallow, hydrogen-like ones. HSE06 has only the charges that r²SCAN makes stable, or nearly so, in or near its gap, at the core or in the crystal. The core's are given only within the window in which the clean core stays neutral, as judged by the clean array's bands and by opening a bond to trap two carriers. Here it's narrowed by a deeper trap, which separate runs found by relaxing a guest's charged form without the guest.", "r²SCAN": {"crystal's_gap": 1.81, "in_the_perfect_crystal": {"+1/−1": 1.8}, "window": [0.78, 0.96], "at_the_core": "none found", "binding_eV_with_the_Fermi_level_at_the_window's_ends": [0.83, 1.23]}, "HSE06": {"crystal's_gap": 2.09, "in_the_perfect_crystal": "none found", "window": [0.77, 1.23], "at_the_core": {"−1/−3": 1.2}, "binding_eV_with_the_Fermi_level_at_the_window's_ends": [0.2, 1.18]}}, "by_place": {"about": "r²SCAN's binding at each unlike place that it relaxed, with the charge +1 there and in the perfect crystal. It leaves out 5 where the defect didn't hold that charge or the other dislocation changed, which may be lower.", "columns": ["x from the core's middle (Å)", "y", "the clean site's volume (% over the crystal's)", "nearest atoms", "binding (eV)"], "rows": [[0.1, 5.4, 3.7, "4 As + 6 Al at 2.46–3.06 Å", -0.14], [-1.0, -4.6, -3.3, "4 As + 5 Al at 2.43–2.94 Å", -0.16], [0.0, 1.7, 4.0, "3 As + 3 Al at 2.38–2.79 Å", -0.18], [-2.2, 2.0, 4.7, "4 As + 3 Al at 2.47–3.02 Å", -0.2], [-2.0, 2.7, 3.8, "3 As + 3 Al at 2.43–2.87 Å", -0.21]]}, "structures_in_r²SCAN": {"about": "Of the main states. Atoms are given in Å from the guest, with z along the line, and at the core y normal to {111}. The crystal's nearest neighbours are 2.46 Å apart. An interstitial's clean site is the six nearest atoms of the clean cell. A Löwdin charge depends on its basis, and suits only a comparison of the two places.", "clean_core": {"period_ang": 8.03, "in_8.03_ang_of_line": {"rings_of_3_4_5_or_7_atoms": {"5": 4, "7": 8}, "atoms_without_their_four_usual_neighbours": {"As bonded to 3 Al and 1 As": 4}}, "shortest_and_longest_bonds_ang": {"Al–As": [2.39, 2.56], "As–As": [2.51, 2.51]}, "least_and_greatest_bond_angle_deg": [94, 133]}, "at_the_core": {"ang_from_the_core's_middle": 2.1, "side": "away from the extra half-plane (stretched)", "clean_site's_Voronoi_volume_percent_over_the_crystal's": 3.9, "electron's_potential_energy_at_the_clean_site_over_the_far_atoms'_eV": -0.73, "nearest_atoms": "3 As + 2 Al at 2.34–2.67 Å", "host_atoms_that_moved_over_0.3_bonds": 5, "Lowdin_charge_e": 0.76, "moment_added_to_the_cell_muB": 0.0, "charge_correction_eV": 0.08, "atoms": ["Cu 0.00 0.00 0.00", "As 1.79 -1.45 0.40", "As -1.17 -1.53 -1.42", "As -1.62 1.73 0.51", "Al -2.34 -0.74 0.62", "Al 0.94 2.45 0.50", "As 2.13 1.75 -1.60", "Al 2.83 -0.66 -1.66", "Al 2.80 -0.57 2.40", "As 2.23 1.84 2.52", "As -2.11 -1.61 3.06", "Al -2.22 -0.60 -3.36", "Al -2.82 2.65 -1.50", "As -1.65 1.82 -3.49", "Al 1.87 -3.89 0.49", "Al -1.40 -3.92 -1.45"]}, "in_the_perfect_crystal": {"nearest_atoms": "4 As + 6 Al at 2.49–2.89 Å", "host_atoms_that_moved_over_0.3_bonds": 0, "Lowdin_charge_e": 0.83, "moment_added_to_the_cell_muB": 0.0, "charge_correction_eV": 0.07, "atoms": ["Cu 0.00 0.00 0.00", "As 0.00 -2.49 0.00", "As -1.18 0.83 -2.04", "As 2.35 0.83 0.00", "As -1.18 0.83 2.04", "Al 2.36 -1.66 0.00", "Al -1.18 -1.66 2.04", "Al 1.18 1.67 2.04", "Al -1.18 -1.67 -2.04", "Al 1.18 1.67 -2.04", "Al -2.36 1.67 0.00"]}}, "notes_on_the_results": {"doubts": ["Atoms over two bonds from the defect moved by up to 1.3 Å, so the core has shifted or been rebuilt, and the value holds for one defect in each 16 Å of line."]}, "run_times": ["r²SCAN relaxation of the host alone in the dipole's cell, with a search for lower electronic states, in our DFT code (576 atoms): 30 s on one H100.", "a search of a defect's sites and shapes, with the learned potential PET-MAD, 2 runs (576 atoms): 269 to 540 s each on 16 vCPUs (AMD EPYC).", "r²SCAN relaxation of the defect in the dipole's cell, with a search for lower electronic states, in our DFT code, 45 runs (577 atoms): 49 to 278 s each on one H100.", "relaxations with a learned potential, and not DFT, 16 runs (577 atoms): 5 to 30 s each on one shared H100.", "r²SCAN relaxation of the host after the guest has left, in the dipole's cell, with a search for lower electronic states, in our DFT code, 6 runs (576 atoms): 40 to 202 s each on one H100.", "HSE06 single point of the defect in the dipole's cell, with a search for lower electronic states, in our DFT code, 3 runs (577 atoms): 62 to 71 s each on one H100.", "HSE06 single point of the host alone in the dipole's cell, with a search for lower electronic states, in our DFT code (576 atoms): 49 s on one H100.", "r²SCAN relaxation of carriers that the clean core traps, in the dipole's cell, with a search for lower electronic states, in our DFT code, 2 runs (576 atoms): 32 to 213 s each on one H100.", "HSE06 single point of carriers that the clean core traps, in the dipole's cell, with a search for lower electronic states, in our DFT code (576 atoms): 50 s on one H100.", "dielectric-dependent r²SCAN hybrid single point of the defect in the dipole's cell, with a search for lower electronic states, in our DFT code (577 atoms): 96 s on one H100.", "dielectric-dependent r²SCAN hybrid single point of the host alone in the dipole's cell, with a search for lower electronic states, in our DFT code (576 atoms): 77 s on one H100.", "r²SCAN relaxation of the host alone in the perfect supercell, with a search for lower electronic states, in our DFT code (576 atoms): 24 s on one H100.", "r²SCAN relaxation of the defect in the perfect supercell, with a search for lower electronic states, in our DFT code, 17 runs (577 atoms): 38 to 73 s each on one H100.", "HSE06 single point of the defect in the perfect supercell, with a search for lower electronic states, in our DFT code, 3 runs (577 atoms): 61 to 78 s each on one H100.", "HSE06 single point of the host alone in the perfect supercell, with a search for lower electronic states, in our DFT code (576 atoms): 50 s on one H100.", "dielectric-dependent r²SCAN hybrid single point of the defect in the perfect supercell, with a search for lower electronic states, in our DFT code (577 atoms): 76 s on one H100.", "dielectric-dependent r²SCAN hybrid single point of the host alone in the perfect supercell, with a search for lower electronic states, in our DFT code (576 atoms): 72 s on one H100."]}